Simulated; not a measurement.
{"formula": "CsRb2V3F12", "space_group": "P-1", "property": "relaxed structure and formation energy", "method": {"name": "r²SCAN+U (U = 1 eV on V)", "program": "dft", "known_error": "On oxides and halides with a U in our tests, it missed measured formation enthalpies by 0.03 eV per atom and volumes by 1% on average. Its competing phases and elements may have used any of our builds. Put on one zero, their energies agreed within 0.13 meV per atom in nine of ten, but about one magnetic run in fifty ended in another state."}, "notes": ["A learned potential took the relaxation's first steps, and DFT finished it. No distortion of lower symmetry was looked for, except any that an order of spins or orbitals brings, so the crystal may be unstable against one.", "The hull is built from a list of measured and predicted phases of these elements, in the same method. Most of those were relaxed by a learned potential and then loosely by DFT, which in a few left the potential's cell as it was.", "The energies of the metals with a U, and of O₂, F₂ and Cl₂, each have a shift that is fitted to measured formation enthalpies.", "In our tests on fluorides of Cr and Co, the method favoured the metal's higher valence by about 0.2 eV per metal atom, which bears on the energy above the hull.", "A label such as V1 counts that element's sites, in the structure's order.", "The crystal's structure is within 0.1 Å of space group C2/m.", "The formation energy is relative to bcc Cs, bcc Rb, V's fitted energy and F₂'s fitted energy.", "Our list of phases has no other structure of this formula, so none was compared.", "In our tests on five chlorides and bromides, the gap in r²SCAN with a U was up to 1.5 eV too narrow. We have tested no fluoride, whose gap may be several eV too narrow.", "r²SCAN+U can choose the wrong magnetic order, or give one to a crystal that really has none.", "With a U, an order of the d orbitals can distort a crystal far more than it really does."], "caution": "Some of these results are doubtful; see the notes after them.", "values": {"formation_energy_eV_per_atom": -3.193, "energy_above_hull_meV_per_atom": 26, "band_gap_eV": 1.7, "gap_is_direct": true, "least_direct_gap_eV": 1.7, "density_g_per_cm3": 3.66, "volume_Å3_per_atom": 17.26, "magnetic_order": "ferromagnetic", "kind_of_order_is_decided_in_this_method": false, "net_moment_μB_per_formula_unit": 6.0, "dimensions_of_bonding": 3, "is_polar": false, "nearest_neighbours_Å": {"V–F": 1.87, "Rb–F": 2.71, "Cs–F": 2.83}, "neighbours": {"Cs": "10 F at 2.83 to 3.15 Å [2 more F at 3.77 Å]", "Rb": "12 F (6 at 2.71 to 3.17 and 6 at 3.60 to 3.85 Å) [1 more F at 3.99 Å]", "V1, V2 and V3": "6 F at 1.87 to 2.04 Å [VF₆ octahedron, angles 86 to 94°]", "F1 and F2": "1 V at 1.89 Å, 2 Rb at 2.92 to 3.01 Å and 1 Cs at 2.93 to 2.94 Å", "F3": "1 V at 1.87 Å, 1 Rb at 2.71 Å and 1 Cs at 2.83 Å", "F4": "2 V at 1.96 and 2.04 Å (139° apart), 1 Cs at 3.14 Å and 2 Rb at 3.62 and 3.72 Å", "F5": "2 V at 1.96 and 2.03 Å (140° apart), 1 Cs at 3.15 Å and 1 Rb at 3.60 Å", "F6": "2 V at 1.93 and 2.01 Å (145° apart) and 1 Rb at 3.17 Å"}, "shortest_distances_of_other_pairs_Å": {"Cs–V": 3.71, "V–V": 3.75}, "lowest_mixture_of_other_formulas": [{"formula": "RbVF4", "space_group": "Pbcm", "share_of_atoms": 0.5, "formation_energy_eV_per_atom": -3.214, "structure_is_by_analogy": true}, {"formula": "Cs2RbV3F12", "space_group": "R-3m", "share_of_atoms": 0.5, "formation_energy_eV_per_atom": -3.223, "structure_is_from": "Alexandria"}], "energy_above_that_mixture_meV_per_atom": 26}, "structure": {"cell": {"a": 7.417, "b": 7.492, "c": 7.499, "alpha": 60.11, "beta": 63.69, "gamma": 63.88}, "sites": [["Cs", "1a", 0, 0, 0], ["Rb", "2i", 0.1279, 0.6564, 0.6512], ["V", "1d", 0.5, 0, 0], ["V", "1e", 0.5, 0.5, 0], ["V", "1f", 0.5, 0, 0.5], ["F", "2i", 0.2109, 0.0588, 0.5475], ["F", "2i", 0.2116, 0.5473, 0.0566], ["F", "2i", 0.2211, 0.1212, 0.1281], ["F", "2i", 0.432, 0.1035, 0.7338], ["F", "2i", 0.432, 0.7235, 0.1023], ["F", "2i", 0.4942, 0.2929, 0.3028]], "relaxed_in": "r²SCAN+U (U = 1 eV on V)", "before_relaxation": {"source": "a calculated one from the Alexandria database", "space_group": "R-3m", "cell": {"a": 7.654, "c": 19.133}, "sites": [["Cs", "3a", 0, 0, 0], ["Rb", "6c", 0, 0, 0.3754], ["V", "9d", 0.5, 0, 0.5], ["F", "18h", 0.1277, 0.8723, 0.1495], ["F", "18h", 0.1367, 0.8633, 0.7355]]}}, "notes_on_the_results": {"notes": ["The crystal's relaxation moved far from the starting structure.", "The crystal's relaxation began in space group R-3m with 18 atoms in the primitive cell, and didn't keep that symmetry.", "Through its 6 F, each V shares corners with 4 V (V–F–V 139 to 145°). That count leaves out Cs and Rb.", "The magnetic order is undecided, since an order that lay near or below parallel spins in rougher runs has no final run on this structure.", "Occupations of the d shells' natural orbitals, out of 1 for each spin, with U = 1 eV on V: V2, majority 0.99 × 2, 0.23, 0.16, 0.14 and minority 0.19, 0.15, 0.10, 0.08, 0.06; V3, majority 0.99 × 2, 0.24, 0.16, 0.14 and minority 0.20, 0.15, 0.10, 0.08, 0.06; V1, majority 0.99 × 2, 0.24, 0.16, 0.14 and minority 0.20, 0.14, 0.10, 0.08, 0.06.", "The electrons with a U may settle in several states, and this is the lowest that a search found in this cell. The orbitals with a U have less symmetry than the starting structure, and the atoms were free to follow.", "The band gap is direct, at the zone-boundary point k = (0.5, 0.5, 0.5). Both edges of the gap belong to the majority spin. The conduction bands are as low at Γ, to within 0.01 eV. Here k is in the reciprocal axes of the conventional cell."]}, "run_times": {"relaxation_and_ground_state": ["The learned potential PET-OMat, first guess at the structure, which DFT may not use (18 atoms): 9 s on 4 vCPUs (AMD EPYC).", "r²SCAN+U single point, 7 runs (18 atoms): from 11 s (3×3×3 k-mesh, light settings) to 23 s (32 k-points, spin-polarised, light settings) on 4 vCPUs (Intel Xeon), summing to 2.2 min.", "r²SCAN+U single point, 10 runs (spin-polarised): from 10 s (18 atoms, 3×3×3 k-mesh, light settings) to 34 s (36 atoms, 16 k-points, light settings) on 16 vCPUs (Intel Xeon), summing to 3.0 min.", "r²SCAN+U search for the lowest filling of the orbitals, 4 runs (18 atoms, spin-polarised, light settings): from 51 s (12 k-points) to 5.7 min (2×2×2 k-mesh) on 4 vCPUs (Intel Xeon), summing to 15 min.", "r²SCAN+U relaxation, 9 runs (spin-polarised): from 12 s (18 atoms, 3×3×3 k-mesh, 3 steps) to 3.4 min (18 atoms, 128 k-points, 14 steps) on 16 vCPUs, summing to 8.3 min.", "r²SCAN+U single point with band energies, 2 runs (18 atoms, 128 k-points, spin-polarised): 40 s (bands at 44 k-points) and 61 s (bands at 154 k-points) on 16 vCPUs (Intel Xeon).", "Together these used 4.6 vCPU-hours."]}}